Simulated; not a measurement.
{"material": "amorphous SiO₂/largely crystalline HfO₂ with an oxide layer of 75% Be and 25% Ca", "family": "dipole layers between amorphous silica and largely crystalline hafnia", "design": {"dopant": "Be", "codopant": "Ca", "share": 25}, "added_cations_1e14_per_cm2": {"Be": 5.44, "Ca": 1.81}, "method": "Learned potentials made this structure. NEP89 quenched the two films, and PET-MAD relaxed them, and then, with every mass set to 25 u, melted the middle of the stack at 5000 K, held it at 3200 K for 4.5 ps, cooled it to 1400 K in 9 ps and then to 100 K, and relaxed it. r²SCAN at 500 eV (PAW, Γ point, dipole correction) then relaxed it for up to 12 steps, towards 0.12 eV/Å. Atoms tagged 0 stayed where the potentials put them, and those tagged 2 moved as one body. The undoped stacks' and crystalline oxides' values were calculated beforehand in the DFT code, with the same PAW files. A threshold shift is the vacuum step of a blank, which is the same stack with a layer of HfO₂, less this stack's.", "check_against_measurements": "This method missed its check: for six elements, differences between mean shifts were 0.32 V off, where 0.25 was allowed and predicting no change gives 0.44. That supports a large change's direction, and not its size. The other quantities are unchecked. No measured shift was compared for Be. No measured shift was compared for Ca.", "limits": "There is no silicon channel, gate metal or fixed charge, and the layer was put at the interface by hand. The potentials have no explicit long-range electrostatics. PET-MAD's energies favour large dipoles more than r²SCAN's do, so it probably exaggerates differences between layers. The slab's free faces can set its gap. The melt's height is fixed by an assumed volume for each oxide, which the added thickness mostly repeats.", "note": "This is one small glass. Its step scatters from glass to glass by 0.6 to 1.2 V, depending on the layer, so only the mean of many is a prediction. A state's shares are as the DFT code divides it among the atoms, and another division would give other shares.", "zero_of_the_shifts": "The blank only adds HfO₂ to HfO₂, which should shift nothing, yet its vacuum step lies 0.26 ± 0.05 V from that of the stack with no layer, for an unknown cause. So the zero of these shifts is unsure by about that much, and those from the blank were mostly more negative than the measured ones. This layer's mean shift is negative from the blank and positive from the stack with no layer, so the calculation doesn't show which way it moves a threshold.", "threshold_shift_of_all_cells_V": {"mean": -0.222, "standard_error": 0.069, "cells": 128, "mean_from_the_stack_with_no_layer": 0.042}, "r2SCAN": {"vacuum_step_hafnia_less_silica_eV": -1.048, "slab_gap_eV": 4.2, "highest_filled_state_shares": {"Si": 0.0, "O": 0.92, "Hf": 0.05, "Ca": 0.0, "Be": 0.03}, "lowest_empty_state_shares": {"Si": 0.0, "O": 0.44, "Hf": 0.55, "Ca": 0.0, "Be": 0.0}, "threshold_shift_V": -0.492, "largest_force_left_eV_per_angstrom": 0.082, "dopants": {"Be": {"effective_coordination_number": 3.16, "oxygen_bond_angstrom": 1.578, "share_of_its_oxygens_on_Si": 0.67, "share_of_its_oxygens_on_Hf": 0.33}, "Ca": {"effective_coordination_number": 4.46, "oxygen_bond_angstrom": 2.418, "share_of_its_oxygens_on_Si": 0.78, "share_of_its_oxygens_on_Hf": 0.44}}, "Si_O_Si_bridges": 40, "oxygens_on_one_Si": 16, "O_O_bonds": 0}, "structure_from_the_learned_potentials": {"cell_angstrom": [10.5, 10.5, 28.0], "elements": "Si O Si O O O O Si Si Si O Si Si O O O O O Si O O O Si Si O O Si O O Si Si O Si O O O O O Si O O Si O O O O O Si Si O O O O Si Si O O O O O O Si Si O O O O Si O Si O O O Hf Hf O Hf Hf O Hf Hf O O O O O O O O O Hf Hf Hf O O O O O O O Hf Hf Hf Hf O O O O Hf O O O Hf O O Hf O O O O O Hf O O O O O Hf O O O O Hf O Hf Hf Hf Hf O O O O O Hf O O Ca Be O O O O Be O Be Be Be O Ca Be", "tags": "1111100100001101100111010101011000010011100001010010110000011100101110112221112112112111112221111212111212121111121222121121221211121111121112211111111111111111", "positions_angstrom": [[6.506, 6.635, 9.783], [3.367, 8.622, 18.81], [0.36, 4.213, 10.391], [2.856, 2.462, 11.719], [6.994, 0.633, 9.412], [4.228, 0.771, 6.05], [3.615, 0.023, 8.405], [0.802, 6.974, 9.957], [8.544, 1.323, 6.166], [1.654, 8.799, 6.67], [7.317, 7.693, 6.147], [6.32, 3.353, 6.202], [8.703, 5.696, 13.593], [7.367, 2.932, 10.254], [10.498, 6.438, 8.591], [5.788, 2.492, 12.51], [0.682, 5.712, 10.967], [3.289, 8.769, 6.501], [4.272, 9.977, 7.02], [7.087, 7.849, 10.664], [1.358, 10.379, 11.92], [10.192, 5.767, 14.487], [1.027, 1.058, 5.882], [6.35, 2.145, 9.261], [3.034, 5.487, 8.067], [4.894, 2.274, 10.069], [7.544, 6.204, 6.79], [0.207, 8.313, 10.587], [8.376, 9.32, 8.03], [6.533, 1.793, 13.783], [8.055, 4.248, 10.868], [3.107, 3.1, 7.176], [0.102, 6.146, 7.012], [7.594, 2.522, 5.618], [7.888, 10.376, 5.75], [6.734, 2.903, 15.038], [9.104, 5.886, 6.483], [1.35, 9.315, 8.212], [2.604, 0.802, 11.42], [9.688, 0.117, 10.061], [2.419, 7.15, 9.856], [2.081, 4.222, 7.712], [1.308, 1.248, 7.487], [0.946, 4.78, 6.704], [2.177, 1.953, 5.103], [0.416, 3.201, 11.591], [8.712, 1.345, 7.81], [7.028, 7.843, 12.323], [7.343, 9.203, 6.75], [6.665, 4.953, 6.21], [5.33, 0.917, 14.483], [1.139, 9.95, 5.623], [6.919, 9.354, 12.864], [3.527, 6.011, 9.531], [8.544, 0.18, 8.934], [5.803, 9.532, 7.142], [6.145, 2.661, 7.681], [0.892, 7.412, 6.362], [7.179, 6.339, 8.369], [9.315, 4.392, 9.887], [1.356, 3.808, 9.132], [10.477, 9.772, 11.253], [2.012, 0.276, 8.598], [4.918, 3.121, 5.365], [3.742, 4.764, 10.587], [10.025, 1.533, 5.521], [1.945, 1.053, 9.944], [1.086, 6.841, 14.798], [6.786, 5.308, 10.722], [3.613, 2.255, 5.876], [4.931, 6.802, 9.512], [0.73, 8.13, 13.982], [1.621, 9.452, 21.048], [8.627, 7.781, 22.178], [10.388, 5.344, 20.57], [8.315, 4.1, 17.097], [8.631, 2.472, 19.977], [8.544, 2.259, 16.099], [8.636, 4.355, 21.075], [3.429, 5.288, 16.421], [5.102, 7.647, 18.369], [6.878, 6.536, 22.306], [5.228, 1.591, 17.911], [6.846, 0.912, 19.802], [5.125, 1.389, 21.752], [9.993, 0.725, 16.045], [10.422, 8.644, 18.933], [0.931, 6.934, 16.464], [3.446, 3.526, 15.305], [6.877, 3.436, 19.579], [3.368, 0.053, 21.585], [6.869, 0.053, 21.597], [5.124, 7.789, 22.172], [1.637, 9.528, 17.336], [3.392, 3.434, 19.512], [8.71, 9.226, 14.688], [10.217, 3.304, 15.755], [3.379, 8.975, 22.888], [8.7, 9.504, 17.434], [8.628, 1.385, 21.768], [10.483, 0.079, 17.916], [1.646, 2.498, 15.797], [3.337, 0.044, 17.844], [3.388, 5.348, 20.568], [3.309, 6.088, 18.403], [1.626, 1.389, 21.75], [10.392, 6.005, 18.62], [1.616, 6.882, 20.371], [6.872, 5.437, 16.587], [3.395, 0.875, 19.723], [8.56, 1.613, 18.055], [5.22, 4.241, 16.844], [1.623, 2.458, 19.916], [5.138, 4.361, 21.065], [7.332, 0.5, 16.074], [10.366, 0.051, 21.595], [5.118, 6.881, 20.366], [3.377, 6.534, 22.309], [8.482, 4.49, 12.448], [10.373, 8.971, 22.897], [3.232, 1.099, 16.126], [6.858, 0.032, 17.954], [6.867, 8.974, 22.897], [1.646, 4.386, 16.869], [1.637, 4.359, 21.067], [10.378, 6.53, 22.315], [6.795, 6.098, 18.595], [6.892, 5.345, 20.568], [5.165, 6.823, 16.486], [7.993, 1.187, 13.592], [8.618, 6.664, 16.765], [5.126, 9.454, 21.036], [4.897, 2.299, 16.004], [10.362, 0.905, 19.794], [10.147, 5.126, 16.741], [8.646, 7.676, 18.466], [5.143, 2.468, 19.959], [1.623, 7.784, 22.177], [1.514, 1.605, 17.96], [2.574, 6.181, 14.73], [10.38, 3.444, 19.516], [8.63, 6.878, 20.37], [8.621, 9.448, 21.051], [1.58, 7.65, 18.38], [4.081, 0.285, 11.684], [5.777, 7.03, 12.929], [5.714, 9.159, 14.778], [3.657, 3.219, 10.552], [7.515, 5.462, 14.656], [5.113, 9.558, 17.206], [1.449, 2.238, 13.933], [6.843, 8.655, 18.833], [4.967, 1.542, 11.558], [9.518, 9.654, 12.509], [1.473, 2.794, 12.562], [8.227, 10.13, 13.36], [9.88, 8.802, 13.794], [8.475, 7.108, 12.812], [5.265, 4.943, 12.574], [8.741, 10.091, 15.899]]}, "structure_after_r2SCAN": {"cell_angstrom": [10.5, 10.5, 28.0], "elements": "Si O Si O O O O Si Si Si O Si Si O O O O O Si O O O Si Si O O Si O O Si Si O Si O O O O O Si O O Si O O O O O Si Si O O O O Si Si O O O O O O Si Si O O O O Si O Si O O O Hf Hf O Hf Hf O Hf Hf O O O O O O O O O Hf Hf Hf O O O O O O O Hf Hf Hf Hf O O O O Hf O O O Hf O O Hf O O O O O Hf O O O O O Hf O O O O Hf O Hf Hf Hf Hf O O O O O Hf O O Ca Be O O O O Be O Be Be Be O Ca Be", "tags": "1111100100001101100111010101011000010011100001010010110000011100101110112221112112112111112221111212111212121111121222121121221211121111121112211111111111111111", "positions_angstrom": [[6.42, 6.59, 9.739], [2.701, 8.054, 18.729], [0.234, 4.166, 10.324], [2.669, 2.365, 11.78], [6.951, 0.589, 9.365], [4.228, 0.771, 6.05], [3.615, 0.023, 8.405], [0.729, 6.92, 10.002], [8.544, 1.323, 6.166], [1.654, 8.799, 6.67], [7.317, 7.693, 6.147], [6.32, 3.353, 6.202], [8.209, 5.437, 13.57], [7.248, 2.858, 10.228], [10.498, 6.438, 8.591], [5.593, 2.299, 12.443], [0.56, 5.632, 10.971], [3.289, 8.769, 6.501], [4.272, 9.977, 7.02], [6.962, 7.806, 10.63], [1.22, 10.282, 11.954], [9.621, 5.382, 14.497], [1.027, 1.058, 5.882], [6.254, 2.076, 9.228], [3.034, 5.487, 8.067], [4.772, 2.179, 10.013], [7.544, 6.204, 6.79], [0.088, 8.24, 10.638], [8.376, 9.32, 8.03], [6.074, 1.558, 13.789], [7.926, 4.181, 10.784], [3.107, 3.1, 7.176], [0.102, 6.146, 7.012], [7.594, 2.522, 5.618], [7.888, 10.376, 5.75], [6.116, 2.575, 15.122], [9.104, 5.886, 6.483], [1.35, 9.315, 8.212], [2.454, 0.713, 11.439], [9.602, 0.082, 10.128], [2.348, 7.075, 9.941], [2.081, 4.222, 7.712], [1.308, 1.248, 7.487], [0.946, 4.78, 6.704], [2.177, 1.953, 5.103], [0.217, 3.092, 11.469], [8.712, 1.345, 7.81], [6.746, 7.77, 12.261], [7.343, 9.203, 6.75], [6.665, 4.953, 6.21], [4.795, 0.661, 14.29], [1.139, 9.95, 5.623], [6.634, 9.3, 12.746], [3.46, 5.956, 9.567], [8.544, 0.18, 8.934], [5.803, 9.532, 7.142], [6.145, 2.661, 7.681], [0.892, 7.412, 6.362], [7.179, 6.339, 8.369], [9.188, 4.383, 9.81], [1.305, 3.803, 9.108], [10.325, 9.685, 11.321], [2.012, 0.276, 8.598], [4.918, 3.121, 5.365], [3.657, 4.676, 10.592], [10.025, 1.533, 5.521], [1.83, 0.99, 9.961], [0.524, 6.391, 14.817], [6.67, 5.254, 10.66], [3.613, 2.255, 5.876], [4.852, 6.751, 9.479], [0.28, 7.721, 14.019], [0.893, 8.831, 20.962], [7.899, 7.159, 22.092], [9.66, 4.723, 20.484], [7.698, 3.559, 17.037], [7.902, 1.859, 19.901], [7.93, 1.718, 16.036], [7.909, 3.733, 20.989], [2.788, 4.726, 16.404], [4.417, 7.044, 18.274], [6.15, 5.914, 22.22], [4.509, 0.98, 17.842], [6.119, 0.286, 19.716], [4.397, 0.767, 21.666], [9.346, 0.193, 16.019], [9.713, 8.066, 18.874], [0.306, 6.412, 16.466], [2.804, 2.996, 15.294], [6.149, 2.82, 19.501], [2.64, -0.568, 21.499], [6.141, -0.569, 21.511], [4.397, 7.168, 22.086], [0.95, 8.958, 17.277], [2.665, 2.824, 19.434], [8.271, 8.847, 14.578], [9.566, 2.781, 15.638], [2.652, 8.354, 22.802], [8.009, 8.915, 17.34], [7.9, 0.763, 21.682], [9.802, -0.508, 17.859], [0.995, 1.977, 15.684], [2.658, -0.526, 17.736], [2.66, 4.726, 20.482], [2.62, 5.508, 18.359], [0.899, 0.767, 21.664], [9.663, 5.424, 18.548], [0.888, 6.26, 20.285], [6.219, 4.816, 16.481], [2.676, 0.26, 19.641], [7.832, 1.018, 17.982], [4.55, 3.652, 16.885], [0.899, 1.846, 19.84], [4.41, 3.74, 20.979], [6.634, -0.084, 15.966], [9.639, -0.571, 21.509], [4.39, 6.259, 20.28], [2.649, 5.912, 22.223], [8.238, 4.291, 12.381], [9.645, 8.349, 22.811], [2.586, 0.54, 16.003], [6.156, -0.571, 17.856], [6.139, 8.352, 22.811], [0.972, 3.82, 16.81], [0.909, 3.737, 20.981], [9.65, 5.908, 22.229], [6.11, 5.489, 18.484], [6.165, 4.724, 20.482], [4.492, 6.177, 16.411], [7.588, 0.988, 13.823], [7.925, 6.095, 16.664], [4.399, 8.832, 20.95], [4.239, 1.783, 15.965], [9.647, 0.31, 19.72], [9.507, 4.579, 16.673], [7.951, 7.078, 18.384], [4.415, 1.85, 19.885], [0.896, 7.163, 22.091], [0.835, 1.015, 17.882], [1.966, 5.664, 14.733], [9.654, 2.835, 19.43], [7.902, 6.256, 20.284], [7.893, 8.827, 20.965], [0.904, 7.104, 18.352], [3.928, 0.154, 11.588], [5.422, 7.033, 12.81], [5.131, 8.923, 14.488], [3.52, 3.13, 10.597], [6.883, 5.078, 14.442], [4.424, 8.965, 17.086], [0.918, 1.93, 13.797], [6.144, 8.059, 18.748], [4.858, 1.361, 11.426], [9.314, 9.537, 12.553], [1.174, 2.629, 12.509], [7.926, 9.947, 13.39], [9.505, 8.494, 13.758], [8.073, 6.883, 12.821], [5.191, 4.85, 12.569], [8.083, 9.564, 15.858]]}, "run_times": ["melt and quench of 2 cells with the learned potential PET-MAD, 64 runs (160 atoms): 3,147 to 11,234 s each on 4 vCPUs (AMD EPYC, Intel Xeon).", "r²SCAN relaxation, 128 runs (160 atoms): 100 to 1,109 s each on 16 vCPUs (AMD EPYC, Intel Xeon).", "HSE06 single point, 4 runs (160 atoms): 388 to 697 s each on 16 vCPUs (AMD EPYC, Intel Xeon)."]}